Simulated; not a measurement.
{"film": "amorphous In–Ga–Zn oxide (In:Ga:Zn = 1:1:2)", "defect": "none", "method": "Plane-wave PAW DFT in VASP 6.6.1, with the potentials In_d, Ga_d_GW, Zn, O and H, at 450 eV, in a periodic amorphous cell of about 72 metal atoms, made self-consistent at the one k-point (¼, ¼, ¼). Each run begins with a rough one in PBEsol, which in a charged cell gives a BRMIX warning, as it starts from neutral atoms. Every run is a single point at a structure that r²SCAN relaxed in our DFT code, in a cell that a learned potential had quenched. r²SCAN and LAK are meta-GGAs, and HSE06 is a screened hybrid. A quadrupole coupling, as NMR sees it, is C_Q = eQV_zz/h, where V_zz is the largest principal value in size of the electric field gradient at the nucleus, with the atoms at rest and no spin. η is that tensor's asymmetry, from 0 to 1, and near 1 the sign of C_Q means little. Q is 2.85783 for ²H, −25.58 for ¹⁷O, 772 for ¹¹⁵In, 107 for ⁷¹Ga and 122 for ⁶⁷Zn, in mb (Pyykkö, Mol. Phys. 116, 1328, 2018), the last good to 8%. The cores are frozen, so their polarisation is left out. Semicore r²SCAN frees the s and p shells under the metals' d shells, with their _sv_GW potentials at 520 eV. In, Ga and Zn count as bonded to O within 2.65, 2.35 and 2.5 Å, and to H within 2.45, 2.2 and 2.25, and H to O within 1.3.", "film's_making": "The film is modelled by 8 cubic, periodic and stoichiometric cells of 162 atoms, with no surface and no hydrogen of their own. A learned potential cooled each from a melt, at 30 K/ps from 1,900 to 700 K, at no pressure. Most compositions were cooled more slowly, but those like this one then tend to crystallise. r²SCAN relaxed the cells to zero pressure, though a cube keeps a shear stress of about 1 GPa, and aged them: it put a vacancy (neutral, and +2) or a proton at each O, or a hydride beside each metal atom, relaxed, undid that and relaxed again, and kept any form that was over 0.04 eV lower with no O–O or metal–metal bond. A wider search can still find lower ones. A sputtered or ALD film isn't made so, and its structure may differ.", "known_errors": "Against PySCF's r²SCAN with all electrons in 11 small molecules, the gradients at In, Ga and Zn were on average 10 to 12% too small with the usual potentials, and 2 to 4% with semicore ones, which free the next s and p shells. With either they were about 4% too small at O, and 3% too large at H. In four cells of amorphous InGaZnO₄, semicore potentials raised In's by 10%, Ga's by 9% and Zn's by 4%. No value here is corrected for that. In five defects' cells with the usual potentials, a cutoff of 600 eV or four k-points moved an element's in r²SCAN by under 1% on average. No larger cell was tried, and no second code has repeated a film.", "lab_check": "Against seven measured couplings of Zn, Ga and O in crystalline oxides and hydroxides, r²SCAN's median miss was 20%, which misses our bar of 15%, LAK's 20% and HSE06's 18%. r²SCAN's were 20 to 26% too small at three Ga, 43% at the one Zn, and up to 17% too large at three O. With semicore potentials, which we tried afterwards, its median miss was 18%. We found none at In or H, or in a film.", "series": "Quadrupole couplings: perfect cells of amorphous In–Ga–Zn oxide (In:Ga:Zn = 1:1:2)", "cell": {"name": "cell 5", "atoms": "In18 Ga18 Zn36 O90", "side_Å": 12.83, "film's_density_g/cm³": 5.67}, "¹¹⁵In": {"columns": "the atom (and its neighbours), its shortest and longest bonds in Å, C_Q in MHz in r²SCAN, LAK, HSE06 and semicore r²SCAN, and η in r²SCAN", "rows": ["0 (5 O) 2.05 2.20 390 384 411 435 0.23", "1 (5 O) 2.09 2.19 213 210 225 236 0.70", "2 (6 O) 2.02 2.64 -288 -288 -306 -302 0.43", "3 (5 O) 2.02 2.26 -365 -362 -391 -400 0.40", "4 (6 O) 2.12 2.27 -199 -198 -212 -217 1.00", "5 (5 O) 2.05 2.13 -188 -188 -198 -200 0.49", "6 (6 O) 2.12 2.24 147 145 155 154 0.42", "7 (7 O) 2.12 2.52 -115 -114 -122 -111 0.67", "8 (5 O) 2.06 2.34 -174 -172 -185 -191 0.64", "9 (5 O) 2.08 2.24 75 75 80 93 0.64", "10 (5 O) 2.07 2.27 -181 -179 -192 -206 0.56", "11 (5 O) 2.04 2.25 -251 -250 -268 -268 0.41", "12 (5 O) 2.04 2.20 -227 -226 -242 -248 0.84", "13 (5 O) 2.05 2.28 305 300 318 338 0.15", "14 (5 O) 2.04 2.20 229 225 241 262 0.83", "15 (6 O) 2.05 2.48 83 82 86 81 0.69", "16 (6 O) 2.01 2.41 282 280 295 299 0.97", "17 (6 O) 2.03 2.44 319 316 337 344 0.72"], "mean_size_of_C_Q_MHz": {"all": {"r²SCAN": 224, "LAK": 222, "HSE06": 237, "semicore r²SCAN": 244}, "the 11 with 5 O": {"r²SCAN": 236, "LAK": 234, "HSE06": 250, "semicore r²SCAN": 261}, "the 6 with 6 O": {"r²SCAN": 220, "LAK": 218, "HSE06": 232, "semicore r²SCAN": 233}}}, "⁷¹Ga": {"columns": "the atom (and its neighbours), its shortest and longest bonds in Å, C_Q in MHz in r²SCAN, LAK, HSE06 and semicore r²SCAN, and η in r²SCAN", "rows": ["18 (5 O) 1.85 2.14 -19.9 -20.1 -20.7 -21.6 0.61", "19 (4 O) 1.84 1.89 -8.8 -8.7 -9.2 -9.1 0.85", "20 (4 O) 1.83 1.97 14.8 14.9 15.7 16.0 0.83", "21 (4 O) 1.81 1.89 -11.7 -11.6 -12.2 -12.9 0.79", "22 (4 O) 1.78 1.93 -24.1 -24.1 -25.1 -26.1 0.49", "23 (4 O) 1.83 1.89 -20.8 -20.9 -22.1 -22.6 0.48", "24 (4 O) 1.82 1.84 -7.3 -7.3 -7.5 -8.2 0.81", "25 (4 O) 1.82 1.91 17.4 17.4 18.3 18.4 0.80", "26 (4 O) 1.83 1.88 -9.4 -9.3 -9.6 -10.2 0.61", "27 (4 O) 1.80 1.86 -13.1 -13.1 -13.8 -13.9 0.82", "28 (4 O) 1.82 1.86 10.3 10.3 10.6 11.5 0.82", "29 (4 O) 1.83 1.90 11.0 10.9 11.3 12.0 0.91", "30 (4 O) 1.80 1.89 -14.9 -14.9 -15.5 -16.8 0.91", "31 (4 O) 1.83 1.90 -13.6 -13.5 -14.2 -15.0 0.67", "32 (4 O) 1.82 1.88 -11.1 -11.1 -11.7 -12.5 0.54", "33 (4 O) 1.83 1.86 8.0 7.9 8.3 8.7 0.85", "34 (4 O) 1.82 1.87 -7.8 -7.7 -8.1 -8.3 0.94", "35 (4 O) 1.82 1.89 17.0 17.0 17.6 18.8 0.38"], "mean_size_of_C_Q_MHz": {"all": {"r²SCAN": 13.4, "LAK": 13.4, "HSE06": 14.0, "semicore r²SCAN": 14.6}, "the 17 with 4 O": {"r²SCAN": 13.0, "LAK": 13.0, "HSE06": 13.6, "semicore r²SCAN": 14.2}}}, "⁶⁷Zn": {"columns": "the atom (and its neighbours), its shortest and longest bonds in Å, C_Q in MHz in r²SCAN, LAK, HSE06 and semicore r²SCAN, and η in r²SCAN", "rows": ["36 (5 O) 2.05 2.31 -14.3 -14.7 -14.6 -16.0 0.78", "37 (4 O) 1.96 2.05 22.5 23.0 22.7 24.5 0.66", "38 (4 O) 1.93 2.05 26.4 26.9 26.6 28.4 0.23", "39 (3 O) 1.88 1.93 53.7 54.6 54.1 55.5 0.16", "40 (4 O) 1.89 1.99 18.2 18.4 18.6 18.5 0.82", "41 (4 O) 1.89 2.22 -29.4 -29.7 -30.7 -29.7 0.95", "42 (4 O) 1.91 2.02 17.1 17.5 17.4 17.0 0.59", "43 (5 O) 1.97 2.38 -11.8 -12.0 -12.2 -12.1 0.52", "44 (4 O) 1.91 2.09 -21.8 -22.1 -22.8 -23.0 0.45", "45 (4 O) 1.92 2.09 -14.1 -14.3 -14.8 -14.3 0.93", "46 (4 O) 1.97 2.02 -10.6 -10.8 -10.9 -10.8 0.56", "47 (4 O) 1.94 2.03 -20.3 -20.6 -21.2 -21.5 0.64", "48 (4 O) 1.89 2.44 42.9 43.6 43.4 44.5 0.35", "49 (5 O) 1.93 2.49 19.6 20.0 19.9 20.1 0.76", "50 (4 O) 1.92 1.97 24.3 24.7 24.8 24.5 0.27", "51 (4 O) 1.91 2.03 17.8 18.1 18.3 18.3 0.15", "52 (4 O) 1.85 2.38 -40.2 -40.4 -42.4 -41.6 0.87", "53 (4 O) 1.92 2.00 24.0 24.4 24.6 24.3 0.61", "54 (4 O) 1.92 2.05 -20.2 -20.5 -21.1 -21.1 0.72", "55 (4 O) 1.92 2.07 -20.5 -20.7 -21.4 -21.2 0.15", "56 (4 O) 1.91 2.05 -10.3 -10.4 -10.7 -10.2 0.92", "57 (4 O) 1.95 2.08 -20.2 -20.6 -21.1 -20.5 0.58", "58 (4 O) 1.90 2.13 26.9 27.3 27.6 27.3 0.94", "59 (4 O) 1.96 2.03 18.2 18.6 18.4 19.5 0.18", "60 (4 O) 1.93 2.05 -14.5 -14.7 -14.9 -14.9 0.82", "61 (5 O) 1.94 2.44 22.2 22.8 22.7 23.0 0.44", "62 (4 O) 1.91 2.31 36.3 37.2 36.9 37.3 0.46", "63 (4 O) 1.95 2.03 8.3 8.4 8.5 8.4 0.90", "64 (4 O) 1.93 1.97 -9.9 -9.9 -10.2 -10.9 0.52", "65 (4 O) 1.90 2.09 22.8 23.2 23.3 24.1 0.87", "66 (4 O) 1.93 2.06 16.8 17.2 17.4 17.0 0.43", "67 (4 O) 1.92 2.01 21.1 21.4 21.5 21.7 0.65", "68 (4 O) 1.91 2.04 -13.0 -13.2 -13.6 -13.5 0.25", "69 (4 O) 1.92 2.06 29.4 29.9 29.7 30.1 0.34", "70 (4 O) 1.92 2.15 -22.9 -23.2 -24.1 -23.0 0.40", "71 (4 O) 1.92 2.10 23.6 24.2 24.0 24.5 0.37"], "mean_size_of_C_Q_MHz": {"all": {"r²SCAN": 21.8, "LAK": 22.2, "HSE06": 22.4, "semicore r²SCAN": 22.6}, "the 31 with 4 O": {"r²SCAN": 21.4, "LAK": 21.8, "HSE06": 22.1, "semicore r²SCAN": 22.1}, "the 4 with 5 O": {"r²SCAN": 17.0, "LAK": 17.4, "HSE06": 17.3, "semicore r²SCAN": 17.8}}}, "¹⁷O": {"columns": "the atom (and its neighbours), its shortest and longest bonds in Å, C_Q in MHz in r²SCAN, LAK, HSE06 and semicore r²SCAN, and η in r²SCAN", "rows": ["72 (Zn4) 1.93 2.10 2.72 2.60 2.82 2.71 0.65", "73 (In2Zn2) 1.99 2.31 1.36 1.33 1.33 1.34 0.54", "74 (GaZn2) 1.83 1.99 5.33 5.02 5.47 5.33 0.58", "75 (InGaZn) 1.83 2.13 5.37 4.97 5.61 5.37 0.33", "76 (Ga2Zn) 1.82 2.03 5.32 4.92 5.54 5.32 0.24", "77 (In3Zn) 1.91 2.25 -0.81 -0.77 -0.86 -0.81 0.54", "78 (InGaZn2) 1.90 2.48 2.94 2.78 3.00 2.94 0.69", "79 (In2GaZn) 1.88 2.44 -3.19 -3.02 -3.36 -3.19 0.85", "80 (GaZn2) 1.85 1.95 4.39 3.98 4.60 4.40 0.12", "81 (InGaZn2) 1.94 2.14 2.85 2.72 2.93 2.85 0.76", "82 (In2Zn) 1.95 2.18 4.80 4.37 5.11 4.79 0.19", "83 (Zn4) 1.94 2.06 2.87 2.75 2.94 2.86 0.41", "84 (Zn4) 1.93 2.04 1.59 1.54 1.61 1.58 0.58", "85 (InGaZn) 1.83 2.07 5.70 5.31 5.95 5.70 0.42", "86 (In2GaZn) 1.85 2.38 3.42 3.30 3.58 3.42 0.32", "87 (GaZn3) 1.87 2.38 3.61 3.38 3.74 3.61 0.19", "88 (In2Zn2) 1.88 2.41 -2.36 -2.21 -2.42 -2.36 0.69", "89 (InGaZn2) 1.83 2.22 -3.00 -2.80 -3.14 -3.00 0.16", "90 (InZn3) 1.91 2.26 2.39 2.15 2.51 2.39 0.34", "91 (InGa2) 1.83 2.05 5.13 4.72 5.41 5.14 0.20", "92 (InGaZn2) 1.89 2.16 -2.45 -2.41 -2.54 -2.46 0.05", "93 (GaZn2) 1.80 2.03 4.65 4.24 4.85 4.66 0.59", "94 (GaZn3) 1.87 2.13 3.51 3.39 3.59 3.51 0.85", "95 (Ga2Zn) 1.82 1.97 5.81 5.41 6.03 5.82 0.25", "96 (In3Zn) 2.01 2.64 -2.59 -2.49 -2.73 -2.57 0.76", "97 (InGaZn) 1.83 2.11 4.41 3.99 4.66 4.42 0.33", "98 (Zn4) 1.93 2.08 1.69 1.59 1.74 1.69 0.22", "99 (InGaZn2) 1.89 2.15 -3.03 -2.95 -3.12 -3.03 0.46", "100 (InZn3) 1.91 2.13 -2.27 -2.25 -2.27 -2.26 0.79", "101 (In3Zn) 1.96 2.30 -1.94 -1.82 -2.02 -1.92 0.70", "102 (In2Ga) 1.85 2.22 5.73 5.27 6.03 5.74 0.65", "103 (InGaZn2) 1.86 2.24 3.46 3.25 3.61 3.46 0.79", "104 (InGaZn) 1.83 2.12 5.65 5.33 5.86 5.65 0.24", "105 (GaZn3) 1.87 2.09 2.57 2.40 2.69 2.58 0.33", "106 (GaZn2) 1.84 1.92 5.43 5.01 5.64 5.44 0.39", "107 (In3Ga) 1.91 2.41 1.69 1.52 1.85 1.69 0.79", "108 (In3Zn) 2.07 2.24 -2.60 -2.47 -2.71 -2.58 0.67", "109 (Ga2Zn) 1.84 1.95 5.14 4.72 5.38 5.16 0.08", "110 (InGa2) 1.84 2.20 5.12 4.69 5.39 5.13 0.53", "111 (Ga2Zn) 1.84 1.97 4.11 3.83 4.24 4.12 0.46", "112 (Ga2Zn2) 1.84 2.44 2.99 2.81 3.14 2.99 0.85", "113 (Ga2Zn) 1.84 1.97 4.22 4.00 4.35 4.23 0.36", "114 (InGa2Zn) 1.87 2.28 1.71 1.60 1.75 1.70 0.83", "115 (InGaZn) 1.82 2.19 4.64 4.37 4.82 4.66 0.68", "116 (In2Zn2) 1.95 2.14 -3.41 -3.25 -3.61 -3.38 0.14", "117 (InGaZn) 1.86 2.13 4.50 4.11 4.70 4.50 0.67", "118 (InGaZn) 1.78 2.10 4.12 3.93 -4.31 4.11 0.99", "119 (GaZn2) 1.81 1.93 3.63 3.34 3.77 3.64 0.82", "120 (In3Zn) 1.97 2.31 -2.18 -2.07 -2.25 -2.16 0.40", "121 (Ga2Zn) 1.83 1.93 4.73 4.40 4.91 4.75 0.39", "122 (InGaZn2) 1.86 2.31 3.25 3.02 3.43 3.25 0.45", "123 (InGaZn) 1.83 2.14 5.44 4.92 5.68 5.44 0.63", "124 (GaZn2) 1.84 1.93 4.26 3.98 4.44 4.25 0.59", "125 (In2GaZn) 1.93 2.30 -2.17 -2.06 -2.20 -2.17 0.39", "126 (InGaZn) 1.89 2.08 4.22 3.90 4.42 4.21 0.95", "127 (InGa2) 1.82 2.27 4.01 3.72 4.24 4.02 0.39", "128 (GaZn3) 1.97 2.05 -3.08 -2.90 -3.22 -3.08 0.81", "129 (InGaZn) 1.82 2.11 4.50 4.10 4.72 4.50 0.12", "130 (InZn3) 1.92 2.34 3.38 3.10 3.56 3.38 0.51", "131 (InZn2) 1.89 2.03 4.42 3.96 4.70 4.43 0.30", "132 (In2Ga) 1.82 2.09 5.40 5.01 5.64 5.40 0.56", "133 (In2Zn2) 1.96 2.28 -1.98 -1.92 -1.99 -1.96 0.81", "134 (Ga2Zn) 1.84 2.00 5.60 5.17 5.84 5.61 0.55", "135 (In2Zn2) 1.92 2.18 -2.35 -2.29 -2.43 -2.34 0.81", "136 (Ga2Zn) 1.84 2.00 5.29 4.93 5.50 5.29 0.38", "137 (Ga2Zn) 1.89 2.03 4.85 4.56 5.00 4.85 0.83", "138 (In2GaZn) 1.86 2.23 2.61 -2.57 2.75 2.62 0.98", "139 (In3Zn) 2.05 2.49 3.47 3.17 3.74 3.47 0.67", "140 (In3Zn) 1.96 2.52 -1.96 -1.84 -2.04 -1.95 0.72", "141 (In2Zn) 2.00 2.05 2.61 2.33 2.80 2.61 0.90", "142 (InZn2) 1.91 2.02 5.02 4.49 5.28 5.02 0.41", "143 (In2Zn2) 1.96 2.29 1.36 1.26 1.46 1.34 0.83", "144 (InZn3) 1.96 2.12 4.01 3.77 4.15 4.00 0.20", "145 (InGaZn) 1.82 2.25 5.56 5.13 5.80 5.57 0.35", "146 (In2GaZn) 1.87 2.44 4.77 4.54 4.93 4.78 0.58", "147 (InZn2) 1.92 2.02 4.00 3.67 4.22 4.00 0.47", "148 (In3) 2.04 2.09 6.11 5.65 6.39 6.10 0.40", "149 (In2Zn2) 1.92 2.22 -2.20 -1.98 -2.35 -2.19 0.58", "150 (In2Zn2) 1.94 2.24 3.02 2.84 3.17 3.02 0.10", "151 (GaZn2) 1.84 1.93 4.40 4.04 4.56 4.40 0.42", "152 (GaZn3) 1.86 2.02 2.97 2.87 3.05 2.98 0.86", "153 (InGaZn) 1.82 2.04 5.34 4.88 5.57 5.35 0.57", "154 (In2GaZn) 1.90 2.27 2.81 2.74 2.91 2.82 0.89", "155 (In2Zn2) 1.93 2.24 2.27 2.17 2.37 2.27 0.10", "156 (InGaZn2) 1.88 2.31 -3.40 -3.19 -3.59 -3.41 0.98", "157 (Zn4) 1.90 2.05 -0.83 -0.78 -0.86 -0.84 0.63", "158 (GaZn3) 1.89 2.07 -2.88 -2.72 -3.02 -2.89 0.50", "159 (Ga2Zn) 1.80 1.96 5.86 5.53 6.03 5.87 0.07", "160 (InZn2) 1.90 2.14 3.78 3.44 3.94 3.78 0.49", "161 (InGaZn) 1.88 2.06 5.41 4.99 5.58 5.40 0.59"], "mean_size_of_C_Q_MHz": {"all": {"r²SCAN": 3.67, "LAK": 3.42, "HSE06": 3.82, "semicore r²SCAN": 3.67}, "the 42 with 3 metals": {"r²SCAN": 4.86, "LAK": 4.48, "HSE06": 5.07, "semicore r²SCAN": 4.86}, "the 48 with 4 metals": {"r²SCAN": 2.62, "LAK": 2.49, "HSE06": 2.73, "semicore r²SCAN": 2.62}}}, "run_times": ["r²SCAN ground state, with core levels and field gradients, in VASP (162 atoms): 559 s on 16 vCPUs (AMD EPYC).", "LAK ground state, with core levels and field gradients, in VASP (162 atoms): 755 s on 16 vCPUs (AMD EPYC).", "HSE06 ground state, with core levels and field gradients, in VASP (162 atoms): 2,855 s on 16 vCPUs (AMD EPYC).", "semicore r²SCAN ground state, with core levels and field gradients, in VASP (162 atoms): 2,485 s on 16 vCPUs (Intel Xeon)."]}